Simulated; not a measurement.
{"formula": "C14H12Cl2Te2", "space_group": "C2/c", "property": "spin–orbit splittings at the band edges", "method": {"name": "r²SCAN with spin–orbit coupling", "program": "dft", "known_error": "In our tests on 11 semiconductors with no atom heavier than tellurium, r²SCAN's split-off energies were typically 5% under the measured ones (in Carrier and Wei, arXiv:cond-mat/0403409), while its gaps are usually too narrow, and its spin splittings have had only one test against measurement (Sakano et al., arXiv:1205.3005)."}, "notes": ["The bands, and so the gap, were made self-consistent with spin–orbit coupling, with no atom moved.", "The crystal has an inversion, which with time reversal keeps every level twofold, so no band's spins are split.", "Coordinates of k are in the reciprocal axes of the conventional cell.", "The remaining notes are on the crystal's structure and ground state.", "In a crystal of molecules, the gap in r²SCAN+rVV10 was typically 35 to 45% narrower than by G₀W₀ in our tests."], "values": {"r²SCAN_gap_without_the_coupling_eV": 2.25, "r²SCAN_gap_with_the_coupling_eV": 2.24, "valence_top_at": "zone-boundary point k = (0.5, 0.5, 0)", "conduction_bottom_at": "zone-boundary point k = (1, 0, 0)", "valence_spin_splitting_meV": 0, "valence_spin_splitting_coefficient_α_eV_Å": 0, "conduction_spin_splitting_meV": 0, "conduction_spin_splitting_coefficient_α_eV_Å": 0}, "structure": {"cell": {"a": 23.887, "b": 8.037, "c": 7.662, "beta": 97.86}, "sites": [["C", "8f", 0.0672, 0.0376, 0.1937], ["C", "8f", 0.0884, 0.119, 0.7443], ["C", "8f", 0.0973, 0.1804, 0.2493], ["C", "8f", 0.1403, 0.1335, 0.8535], ["C", "8f", 0.1493, 0.1671, 0.3544], ["C", "8f", 0.1645, 0.2961, 0.9186], ["C", "8f", 0.1703, 0.0112, 0.4064], ["H", "8f", 0.0271, 0.0501, 0.1095], ["H", "8f", 0.0801, 0.3015, 0.2084], ["H", "8f", 0.1324, 0.3872, 0.9397], ["H", "8f", 0.1734, 0.2776, 0.3966], ["H", "8f", 0.1946, 0.2816, 0.0377], ["H", "8f", 0.2102, -0.0005, 0.9925], ["Te", "8f", 0.0404, 0.3294, 0.6403], ["Cl", "8f", 0.2047, 0.3926, 0.7583]], "relaxed_in": "r²SCAN+rVV10", "starting_structure": "a measured one from the Crystallography Open Database"}, "ground_state": {"method": "r²SCAN+rVV10", "program": "dft", "energy_above_hull_meV_per_atom": 191, "magnetic_order": "none"}, "notes_on_the_results": {"notes": ["Without the coupling, neither edge is a threefold level that lies clear of the other bands, so no split-off energy is given.", "The remaining notes are on the crystal's structure and ground state.", "Its volume ends 6% smaller than in the measured structure from which it began. The calculation leaves out thermal and zero-point expansion."]}, "run_times": {"this_property": ["r²SCAN single point, 2 runs (60 atoms): 15 s (15 k-points) and 43 s (60 k-points) on 16 vCPUs (Intel Xeon).", "r²SCAN single point with band energies, 2 runs (60 atoms, 15 k-points): 33 s (bands at 59 k-points) and 59 s (bands at 40 k-points) on 16 vCPUs (Intel Xeon).", "r²SCAN+SOC single point with band energies (60 atoms, 15 k-points, with a search for the band edges over many further k-points): 71 s on 16 vCPUs (Intel Xeon).", "Together these used 59 vCPU-minutes."]}}